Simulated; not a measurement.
{"formula": "K2LaPuS4", "space_group": "P2/m", "property": "magnetic ground state among collinear orders", "method": {"name": "r²SCAN+rVV10", "program": "dft", "known_error": "On compounds of Ce, Yb and the actinides in our tests, it told rightly whether a magnet has a net moment or is an antiferromagnet in 29 of 41, and gave moments to 30 of 43 that have no magnetic order."}, "notes": ["The moments are spins alone, and a site's is that within a sphere whose radius is about 0.4 of its atom's shortest bond.", "A label such as S2 counts that element's sites, in the structure's order.", "The values with spin–orbit coupling rest on a further run, with no atom moved and the spins started along c. All the others leave it out. A small change in an actinide's spin doesn't show that the coupling matters little.", "A partly filled 5f shell has several states in r²SCAN, and a calculation can end in one that is up to 0.1 eV per atom above the lowest, with another gap and another ranking of the magnetic orders.", "The moments on plutonium are the spins alone, without the orbital moment, which opposes the spin and is usually as large or larger. The real moments on plutonium, and their order, may be quite different, or they may vanish. With five 5f electrons plutonium's real moment is about 1 μB at most, and with six it is zero, so a larger spin here doesn't mean a larger real moment.", "r²SCAN puts the filled 5f levels of plutonium too high and the empty ones too low, so the real gap may be much wider than r²SCAN's.", "With spin–orbit coupling a gap in r²SCAN+rVV10 is usually too narrow, so it needn't be nearer the real one than the gap without."], "caution": "Some of these results are doubtful; see the notes after them.", "values": {"magnetic_order": "ferromagnetic", "kind_of_order_is_decided_in_this_method": false, "net_moment_μB_per_formula_unit": 5.0, "magnetisation_T": 0.26, "site_moments_μB": {"Pu": 4.74, "S2": -0.04}, "with_spin_orbit": {"sizes_of_spin_moments_μB": {"Pu": 4.56}, "net_spin_moment_μB_per_formula_unit": 4.85}, "without_it_on_the_same_k_points": {"sizes_of_spin_moments_μB": {"Pu": 4.74}, "net_spin_moment_μB_per_formula_unit": 5.0}, "list_of_orders": [{"order": "spins opposed in all of the Pu–Pu pairs at 4.22 Å, all at 7.27 Å and none at 7.64 Å", "energy_meV_per_magnetic_atom": -0.4}, {"order": "spins opposed in all of the Pu–Pu pairs at 4.22 Å, all at 7.27 Å and all at 7.64 Å", "energy_meV_per_magnetic_atom": -0.4}, {"order": "spins opposed in none of the Pu–Pu pairs at 4.22 Å, all at 7.27 Å and none at 7.64 Å", "energy_meV_per_magnetic_atom": -0.3}, {"order": "spins opposed in all of the Pu–Pu pairs at 4.22 Å, none at 7.27 Å and none at 7.64 Å", "energy_meV_per_magnetic_atom": -0.2}, {"order": "parallel spins", "energy_meV_per_magnetic_atom": 0}]}, "structure": {"cell": {"a": 7.266, "b": 4.221, "c": 7.64, "beta": 108.6}, "sites": [["K", "1a", 0, 0, 0], ["K", "1e", 0.5, 0.5, 0], ["La", "1f", 0, 0.5, 0.5], ["Pu", "1g", 0.5, 0, 0.5], ["S", "2m", 0.2437, 0, 0.711], ["S", "2n", 0.2713, 0.5, 0.2927]], "relaxed_in": "r²SCAN+rVV10", "starting_structure": "a calculated one from the Alexandria database"}, "ground_state": {"method": "r²SCAN+rVV10", "program": "dft", "energy_above_hull_meV_per_atom": 3}, "notes_on_the_results": {"notes": ["By their coarse meshes of k-points, the list's energies can be several meV off.", "The lowest orders that were compared lie within 1 meV per magnetic atom of each other, so in this method the crystal would order only below about 10 K, if at all, unless other pairs of spins couple more strongly.", "The magnetic order is undecided, since the lowest states are too close to rank with confidence. One of them has opposed spins and no net moment, and the values are for another.", "This is the lowest state found from eight collinear starts. The list's distances and energies, per Pu, are from rougher runs with fewer k-points, on the structure relaxed from parallel spins. With the full k-points, and relaxed only where that promised a gain, the best other state lies 0.1 meV per Pu higher. The gap depends on the order: in r²SCAN+rVV10 and on the same k-points, another state, with opposed spins and no net moment, has a gap that is 0.25 eV wider. In the rougher runs, an opposed order at 0.0 meV per Pu has a gap in r²SCAN+rVV10 that is 0.31 eV wider than parallel spins'. The list leaves out further states, from −0.1 up."]}}